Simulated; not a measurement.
{"formula": "Ba3Sn2As4", "space_group": "C2/c", "property": "electric field gradients and quadrupole couplings", "method": {"name": "r²SCAN+rVV10", "program": "dft", "known_error": "In our tests on 74 crystals, 83 quadrupole couplings of various elements lay typically 10% from the measured ones, and within 25% four times in five, though small ones can be far off."}, "notes": ["The gradients are for atoms at rest. Vzz is the tensor's principal value of largest size. A coupling is the size of eQVzz/h, for the isotope's tabulated quadrupole moment Q (Stone, IAEA, INDC(NDS)-0833, 2021). A site's number counts its element's sites in the structure's order.", "Spin–orbit coupling is left out, which can move the gradients at and beside Sn. In our tests it moved some heavy elements' by next to nothing, and Bi's in Bi₂Se₃ by over half."], "caution": "The crystal's structure or ground state is in some doubt; see the notes after the results.", "values": {"sites": {"Ba1": {"Vzz_1e21_V_per_m2": -4.29, "asymmetry": 0.52, "isotope": "137Ba", "quadrupole_coupling_size_MHz": 24.5, "highest_NQR_line_MHz": 12.8}, "Ba2": {"Vzz_1e21_V_per_m2": -7.48, "asymmetry": 0.33, "isotope": "137Ba", "quadrupole_coupling_size_MHz": 42.7, "highest_NQR_line_MHz": 21.7}, "Ba3": {"Vzz_1e21_V_per_m2": 6.83, "asymmetry": 0.42, "isotope": "137Ba", "quadrupole_coupling_size_MHz": 39.0, "highest_NQR_line_MHz": 20.1}, "Sn": {"Vzz_1e21_V_per_m2": -9.9, "asymmetry": 0.52}, "As1": {"Vzz_1e21_V_per_m2": 21.5, "asymmetry": 0.03, "Vzz_axis": "towards a neighbouring Sn", "isotope": "75As", "quadrupole_coupling_size_MHz": 161, "highest_NQR_line_MHz": 80.7}, "As2": {"Vzz_1e21_V_per_m2": -20.3, "asymmetry": 0.12, "Vzz_axis": "at 89° to its shortest bond (to Sn)", "isotope": "75As", "quadrupole_coupling_size_MHz": 153, "highest_NQR_line_MHz": 76.6}}}, "structure": {"cell": {"a": 10.062, "b": 17.969, "c": 7.806, "beta": 121.5}, "sites": [["Ba", "4e", 0, 0.0607, 0.25], ["Ba", "4e", 0, 0.5631, 0.25], ["Ba", "4e", 0, 0.8128, 0.25], ["Sn", "8f", 0.1616, 0.3242, 0.3454], ["As", "8f", 0.2423, 0.0599, 0.7507], ["As", "8f", 0.2449, 0.1937, 0.2651]], "relaxed_in": "r²SCAN+rVV10", "starting_structure": "a calculated one from the Open Quantum Materials Database"}, "ground_state": {"method": "r²SCAN+rVV10", "program": "dft", "energy_above_hull_meV_per_atom": 22, "magnetic_order": "none"}, "notes_on_the_results": {"notes": ["By Löwdin's projections, As1's p orbital along the axis of Vzz holds 1.07 electrons, and the two across it 1.44 each on average; As2's p orbital along the axis of Vzz holds 1.52 electrons, and the two across it 1.17 each on average. These counts move charge from anions to cations, so they compare only between sites with like neighbours, and to about 0.03 electron. In our tests such counts followed large changes of a gradient, but not always those of about 10%.", "The remaining notes are on the crystal's structure and ground state.", "The crystal lies 22 meV per atom above another structure of this formula, a measured one (COD 7223828) in space group P2_1/c.", "At its size, the gap in r²SCAN+rVV10 is typically 20 to 40% too narrow, by our tests, and can be under half the real one."]}, "run_times": {"this_property": ["r²SCAN+rVV10 single point with electric field gradients (18 atoms, 75 k-points): 17 s on 16 vCPUs (AMD EPYC).", "r²SCAN+rVV10 single point (18 atoms, 75 k-points): 29 s on 16 vCPUs (AMD EPYC).", "Together these used 12 vCPU-minutes."]}}